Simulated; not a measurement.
{"formula": "Ba5As4", "space_group": "Cmce", "property": "band gap under pressure", "method": {"name": "r²SCAN+rVV10, from cells of slightly less and more volume with the shape and atoms relaxed, at 0 K", "program": "dft", "known_error": "In our tests of r²SCAN on nine mostly stiff crystals without moments, the gap's dE/d ln V was on average 1.0 eV from the measured one and its dE/dP 7 meV per GPa, though a soft crystal's error per GPa can be many times that."}, "caution": "The crystal's structure or ground state is in some doubt; see the notes after the results.", "structure": {"cell": {"a": 16.849, "b": 8.544, "c": 8.618}, "sites": [["Ba", "4a", 0, 0, 0], ["Ba", "16g", 0.1469, 0.1689, 0.3357], ["As", "8d", 0.198, 0, 0], ["As", "8f", 0, 0.1051, 0.6042]], "relaxed_in": "r²SCAN+rVV10", "starting_structure": "a calculated one from the Open Quantum Materials Database"}, "values": {"gap_slope_with_pressure_meV_per_GPa": -37.9, "gap_slope_with_log_volume_eV": 1.38, "least_direct_gap_slope_with_log_volume_eV": 1.08, "hydrostatic_bulk_modulus_GPa": 36.5}, "ground_state": {"method": "r²SCAN+rVV10", "program": "dft", "energy_above_hull_meV_per_atom": 0, "band_gap_eV": 0.8, "magnetic_order": "none"}, "notes_on_the_results": {"notes": ["With 2% less and more volume (steps of 0.02 in ln V), and the shape and atoms relaxed, the pressure changes by +0.76 and −0.70 GPa, which is a bulk modulus of 36.5 GPa. Each 1% of volume changes a by 0.35%, b by 0.32% and c by 0.33%.", "The r²SCAN+rVV10 gap changes by −30 meV when squeezed and by +26 meV when stretched, so dE/d ln V is 1.38 eV and dE/dP is −37.9 meV per GPa.", "The least direct gap changes by −24 meV when squeezed and by +19 meV when stretched, so its dE/d ln V is 1.08 eV and its dE/dP is −29.6 meV per GPa.", "The remaining notes are on the crystal's structure and ground state.", "At its size, the gap in r²SCAN+rVV10 is typically 20 to 40% too narrow, by our tests, and can be under half the real one."]}, "run_times": {"this_property": ["r²SCAN+rVV10 relaxation in a fixed cell, 6 runs (18 atoms, 72 k-points): from 14 s (1 step) to 29 s (4 steps) on 16 vCPUs (AMD EPYC), summing to 2.2 min.", "r²SCAN+rVV10 single point with band energies, 3 runs (18 atoms, 36 k-points, bands at 27 k-points): 10 to 15 s each on 16 vCPUs (AMD EPYC), summing to 37 s.", "Together these used 45 vCPU-minutes."]}}